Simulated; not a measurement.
{"series": "Fluorite oxides with 2 Y on cation sites, 1 Ce on cation sites and 1 anion vacancy, in a cell of 32 formula units, stress-free", "what_changes": "the host", "about": "These values are gathered from the members' own records, and the series may have further members that aren't given here. A pair of members is compared in the methods that have both. The methods disagree on it if two put it in opposite orders, each by more than any stated margin, and it's otherwise too close to tell if one is within that margin. Signs are counted likewise. A percentage is null where the mean size is within the margin. Agreement between methods doesn't show that they're right.", "quantities": [{"quantity": "the monoclinic (P2₁/c) phase's energy over the polar phase's, in meV per formula unit", "methods_and_checks": ["DFT, from structures that the learned potential PET-MAD proposed. Each semilocal functional has its own relaxations, and any other method is a single point on those of r²SCAN+rVV10. The nearest checks against measurements follow, for r²SCAN+rVV10. The tetragonal phase's energy over the monoclinic's at 0 K, against the heats of that change in hot HfO2 and ZrO2: 28% too high on 2 values (mark 30%); the change is 98% off. This missed our marks. Whether the dopants with which one lab found a high remanent polarisation (Y, La, Sr, Ba, Nd, Sm and Er) favour polar over monoclinic HfO2, at 6.25%, more than those with a low one (Al, Ga, In, Mg, Co and Ni): 42 of 42 pairs go the right way. This met our marks. The order within either group wasn't tested. Which way HfO2's phases move with more Y, Sr, Ba, Mg or Ce, against experiment: 5 of 6 go the right way. This met our marks. The wrong one is Mg's."], "members": [{"member": "Hf0.5Zr0.5O2", "r²SCAN+rVV10": -19.5, "r²SCAN": -37.5, "PBEsol": -37.6, "LDA": -23.1, "HSE06": -50.6}, {"member": "HfO2", "r²SCAN+rVV10": -24.0, "r²SCAN": -39.9, "PBEsol": -38.7, "LDA": -27.2, "HSE06": -48.3}, {"member": "ZrO2", "r²SCAN+rVV10": -15.7, "r²SCAN": -30.5, "PBEsol": -31.9, "LDA": -18.5, "HSE06": -41.9}], "agreement": {"margin": 2.0, "all methods": {"on_each_member's_sign": {"agree": 3, "disagree": 0}, "on_each_pair's_order": {"agree": 2, "disagree": 1}}, "r²SCAN against r²SCAN+rVV10": {"on_each_member's_sign": {"agree": 3, "disagree": 0}, "on_each_pair's_order": {"agree": 3, "disagree": 0}, "mean_difference": -16.2, "mean_absolute_difference_as_percent_of_the_mean_size": 82.3, "mean_absolute_difference_in_changes_between_members_as_percent_of_their_mean_size": 38.6}, "PBEsol against r²SCAN+rVV10": {"on_each_member's_sign": {"agree": 3, "disagree": 0}, "on_each_pair's_order": {"agree": 2, "disagree": 0, "too_close_to_tell": 1}, "mean_difference": -16.3, "mean_absolute_difference_as_percent_of_the_mean_size": 82.8, "mean_absolute_difference_in_changes_between_members_as_percent_of_their_mean_size": 41.0}, "LDA against r²SCAN+rVV10": {"on_each_member's_sign": {"agree": 3, "disagree": 0}, "on_each_pair's_order": {"agree": 3, "disagree": 0}, "mean_difference": -3.2, "mean_absolute_difference_as_percent_of_the_mean_size": 16.2, "mean_absolute_difference_in_changes_between_members_as_percent_of_their_mean_size": 9.6}, "HSE06 against r²SCAN+rVV10": {"on_each_member's_sign": {"agree": 3, "disagree": 0}, "on_each_pair's_order": {"agree": 2, "disagree": 1}, "mean_difference": -27.2, "mean_absolute_difference_as_percent_of_the_mean_size": 137.8, "mean_absolute_difference_in_changes_between_members_as_percent_of_their_mean_size": 81.9}}}, {"quantity": "the tetragonal (P4₂/nmc) phase's energy over the polar phase's, in meV per formula unit", "methods_and_checks": ["DFT, from structures that the learned potential PET-MAD proposed. Each semilocal functional has its own relaxations, and any other method is a single point on those of r²SCAN+rVV10. The nearest checks against measurements follow, for r²SCAN+rVV10. The tetragonal phase's energy over the monoclinic's at 0 K, against the heats of that change in hot HfO2 and ZrO2: 28% too high on 2 values (mark 30%); the change is 98% off. This missed our marks. Whether the dopants with which one lab found a high remanent polarisation (Y, La, Sr, Ba, Nd, Sm and Er) favour polar over monoclinic HfO2, at 6.25%, more than those with a low one (Al, Ga, In, Mg, Co and Ni): 42 of 42 pairs go the right way. This met our marks. The order within either group wasn't tested. Which way HfO2's phases move with more Y, Sr, Ba, Mg or Ce, against experiment: 5 of 6 go the right way. This met our marks. The wrong one is Mg's."], "members": [{"member": "Hf0.5Zr0.5O2", "r²SCAN+rVV10": 14.1, "r²SCAN": 19.0, "PBEsol": 11.5, "LDA": -3.7, "HSE06": 16.5}, {"member": "HfO2", "note": "Its own record lists a doubt. Of the Hf and Zr that could have eight bonds in the tetragonal cell, fewer keep them in r²SCAN (39%) than in r²SCAN+rVV10 (79%). So that cell has distorted there, and part of the difference between the functionals is one of structure.", "r²SCAN+rVV10": 35.2, "PBEsol": 30.2, "LDA": 20.9, "HSE06": 31.9}, {"member": "ZrO2", "r²SCAN+rVV10": -4.6, "r²SCAN": 1.9, "PBEsol": -5.5, "LDA": -25.1, "HSE06": 1.4}]}, {"quantity": "the polar phase's gap, in eV", "methods_and_checks": ["DFT, from structures that the learned potential PET-MAD proposed. Each semilocal functional has its own relaxations, and any other method is a single point on those of r²SCAN+rVV10. The gap counts a defect's level. The nearest checks against measurements follow. The HSE06 gap, against a film of Hf0.5Zr0.5O2: 6% too high on 1 value (mark 10%). This met our marks."], "members": [{"member": "Hf0.5Zr0.5O2", "r²SCAN+rVV10": 2.03, "r²SCAN": 2.0, "PBEsol": 1.78, "LDA": 1.82, "HSE06": 3.56}, {"member": "HfO2", "r²SCAN+rVV10": 2.01, "r²SCAN": 1.98, "PBEsol": 1.77, "LDA": 1.8, "HSE06": 3.54}, {"member": "ZrO2", "r²SCAN+rVV10": 2.05, "r²SCAN": 2.03, "PBEsol": 1.81, "LDA": 1.85, "HSE06": 3.58}], "agreement": {"margin": 0.03, "all methods": {"on_each_member's_sign": {"agree": 3, "disagree": 0}, "on_each_pair's_order": {"agree": 1, "disagree": 0, "too_close_to_tell": 2}}, "r²SCAN against r²SCAN+rVV10": {"on_each_member's_sign": {"agree": 3, "disagree": 0}, "on_each_pair's_order": {"agree": 1, "disagree": 0, "too_close_to_tell": 2}, "mean_difference": -0.0267, "mean_absolute_difference_as_percent_of_the_mean_size": 1.3, "mean_absolute_difference_in_changes_between_members_as_percent_of_their_mean_size": null}, "PBEsol against r²SCAN+rVV10": {"on_each_member's_sign": {"agree": 3, "disagree": 0}, "on_each_pair's_order": {"agree": 1, "disagree": 0, "too_close_to_tell": 2}, "mean_difference": -0.243, "mean_absolute_difference_as_percent_of_the_mean_size": 12.0, "mean_absolute_difference_in_changes_between_members_as_percent_of_their_mean_size": null}, "LDA against r²SCAN+rVV10": {"on_each_member's_sign": {"agree": 3, "disagree": 0}, "on_each_pair's_order": {"agree": 1, "disagree": 0, "too_close_to_tell": 2}, "mean_difference": -0.207, "mean_absolute_difference_as_percent_of_the_mean_size": 10.2, "mean_absolute_difference_in_changes_between_members_as_percent_of_their_mean_size": null}, "HSE06 against r²SCAN+rVV10": {"on_each_member's_sign": {"agree": 3, "disagree": 0}, "on_each_pair's_order": {"agree": 1, "disagree": 0, "too_close_to_tell": 2}, "mean_difference": 1.53, "mean_absolute_difference_as_percent_of_the_mean_size": 75.4, "mean_absolute_difference_in_changes_between_members_as_percent_of_their_mean_size": null}}}, {"quantity": "the barrier to uniform reversal by the tetragonal structure, in meV per formula unit", "methods_and_checks": ["DFT, from structures that the learned potential PET-MAD proposed. Each semilocal functional has its own relaxations, and any other method is a single point on those of r²SCAN+rVV10. A barrier is its top over the starting state, so it leaves out the larger climb from any lower structure on the way. Barriers have no measured values. The nearest checks against measurements follow, for r²SCAN+rVV10. The steepest slope of a uniform reversal's energy against its polarisation, on the route where it's least, against the coercive fields along c of (111) HfO2 films with Ce, Y or Zr: 7.7 times as large on 5 values (mark 50%). This missed our marks. Films switch by nuclei and moving walls."], "members": [{"member": "Hf0.5Zr0.5O2", "r²SCAN+rVV10": 46.9, "r²SCAN": 47.1, "PBEsol": 43.5, "LDA": 39.7, "HSE06": 43.3}, {"member": "HfO2", "r²SCAN+rVV10": 66.3, "r²SCAN": 66.6, "PBEsol": 60.2, "LDA": 57.1, "HSE06": 59.6}, {"member": "ZrO2", "r²SCAN+rVV10": 31.9, "r²SCAN": 31.6, "PBEsol": 30.4, "LDA": 25.9, "HSE06": 30.0}], "agreement": {"margin": 2.0, "all methods": {"on_each_member's_sign": {"agree": 3, "disagree": 0}, "on_each_pair's_order": {"agree": 3, "disagree": 0}}, "r²SCAN against r²SCAN+rVV10": {"on_each_member's_sign": {"agree": 3, "disagree": 0}, "on_each_pair's_order": {"agree": 3, "disagree": 0}, "mean_difference": 0.0667, "mean_absolute_difference_as_percent_of_the_mean_size": 0.6, "mean_absolute_difference_in_changes_between_members_as_percent_of_their_mean_size": 1.7}, "PBEsol against r²SCAN+rVV10": {"on_each_member's_sign": {"agree": 3, "disagree": 0}, "on_each_pair's_order": {"agree": 3, "disagree": 0}, "mean_difference": -3.67, "mean_absolute_difference_as_percent_of_the_mean_size": 7.6, "mean_absolute_difference_in_changes_between_members_as_percent_of_their_mean_size": 13.4}, "LDA against r²SCAN+rVV10": {"on_each_member's_sign": {"agree": 3, "disagree": 0}, "on_each_pair's_order": {"agree": 3, "disagree": 0}, "mean_difference": -7.47, "mean_absolute_difference_as_percent_of_the_mean_size": 15.4, "mean_absolute_difference_in_changes_between_members_as_percent_of_their_mean_size": 9.3}, "HSE06 against r²SCAN+rVV10": {"on_each_member's_sign": {"agree": 3, "disagree": 0}, "on_each_pair's_order": {"agree": 3, "disagree": 0}, "mean_difference": -4.07, "mean_absolute_difference_as_percent_of_the_mean_size": 8.4, "mean_absolute_difference_in_changes_between_members_as_percent_of_their_mean_size": 14.0}}}, {"quantity": "the barrier to uniform reversal across the cation planes, in meV per formula unit", "methods_and_checks": ["DFT, from structures that the learned potential PET-MAD proposed. Each semilocal functional has its own relaxations, and any other method is a single point on those of r²SCAN+rVV10. A barrier is its top over the starting state, so it leaves out the larger climb from any lower structure on the way. Barriers have no measured values. The nearest checks against measurements follow, for r²SCAN+rVV10. The steepest slope of a uniform reversal's energy against its polarisation, on the route where it's least, against the coercive fields along c of (111) HfO2 films with Ce, Y or Zr: 7.7 times as large on 5 values (mark 50%). This missed our marks. Films switch by nuclei and moving walls."], "members": [{"member": "Hf0.5Zr0.5O2", "r²SCAN+rVV10": 144.1, "r²SCAN": 153.6, "PBEsol": 146.7, "LDA": 146.2, "HSE06": 172.0}, {"member": "HfO2", "r²SCAN+rVV10": 161.0, "r²SCAN": 171.0, "PBEsol": 162.0, "LDA": 161.5, "HSE06": 187.4}, {"member": "ZrO2", "r²SCAN+rVV10": 133.0, "r²SCAN": 142.8, "PBEsol": 136.4, "LDA": 136.7, "HSE06": 161.6}], "agreement": {"margin": 2.0, "all methods": {"on_each_member's_sign": {"agree": 3, "disagree": 0}, "on_each_pair's_order": {"agree": 3, "disagree": 0}}, "r²SCAN against r²SCAN+rVV10": {"on_each_member's_sign": {"agree": 3, "disagree": 0}, "on_each_pair's_order": {"agree": 3, "disagree": 0}, "mean_difference": 9.77, "mean_absolute_difference_as_percent_of_the_mean_size": 6.7, "mean_absolute_difference_in_changes_between_members_as_percent_of_their_mean_size": 1.8}, "PBEsol against r²SCAN+rVV10": {"on_each_member's_sign": {"agree": 3, "disagree": 0}, "on_each_pair's_order": {"agree": 3, "disagree": 0}, "mean_difference": 2.33, "mean_absolute_difference_as_percent_of_the_mean_size": 1.6, "mean_absolute_difference_in_changes_between_members_as_percent_of_their_mean_size": 8.6}, "LDA against r²SCAN+rVV10": {"on_each_member's_sign": {"agree": 3, "disagree": 0}, "on_each_pair's_order": {"agree": 3, "disagree": 0}, "mean_difference": 2.1, "mean_absolute_difference_as_percent_of_the_mean_size": 1.4, "mean_absolute_difference_in_changes_between_members_as_percent_of_their_mean_size": 11.4}, "HSE06 against r²SCAN+rVV10": {"on_each_member's_sign": {"agree": 3, "disagree": 0}, "on_each_pair's_order": {"agree": 3, "disagree": 0}, "mean_difference": 27.6, "mean_absolute_difference_as_percent_of_the_mean_size": 18.9, "mean_absolute_difference_in_changes_between_members_as_percent_of_their_mean_size": 7.9}}}, {"quantity": "the barrier on the lowest free path found, in meV per formula unit", "methods_and_checks": ["DFT, from structures that the learned potential PET-MAD proposed. Each semilocal functional has its own relaxations, and any other method is a single point on those of r²SCAN+rVV10. A barrier is its top over the starting state, so it leaves out the larger climb from any lower structure on the way. On a free path the rows of atoms needn't reverse in step, so its barrier depends on the cell's size. The main method is r²SCAN+rVV10. The other methods have only the saddle that is highest in the main one. Barriers have no measured values. The nearest checks against measurements follow, for r²SCAN+rVV10. The steepest slope of a uniform reversal's energy against its polarisation, on the route where it's least, against the coercive fields along c of (111) HfO2 films with Ce, Y or Zr: 7.7 times as large on 5 values (mark 50%). This missed our marks. Films switch by nuclei and moving walls."], "members": [{"member": "Hf0.5Zr0.5O2", "r²SCAN+rVV10": 35.5, "r²SCAN": 35.1, "PBEsol": 33.4, "LDA": 31.0, "HSE06": 33.3}, {"member": "HfO2", "note": "Its own record lists a doubt. r²SCAN+rVV10 found no saddle near the free path's top, which was only relaxed across PET-MAD's path, and wasn't relaxed in other functionals. The free path's top lies at 1.49 eV a cell in PET-MAD and 1.61 in r²SCAN+rVV10, where an atom has moved 0.66 Å from the path. So the search is a poor guide here, and it wasn't tested that this saddle still joins the two states.", "HSE06": 46.2}, {"member": "ZrO2", "r²SCAN+rVV10": 27.6, "r²SCAN": 26.7, "PBEsol": 26.7, "LDA": 25.5, "HSE06": 25.7}]}, {"quantity": "the polarisation that reverses by the tetragonal structure, in μC/cm²", "methods_and_checks": ["DFT, from structures that the learned potential PET-MAD proposed. Each semilocal functional has its own relaxations, and any other method is a single point on those of r²SCAN+rVV10. The nearest checks against measurements follow, for r²SCAN+rVV10. The polarisation by the tetragonal route, against spontaneous ones inferred from Y-doped HfO2 films: 12% off on 3 values (mark 20%). This met our marks. That polarisation, against √3 times the remanent one of (111) HfO2 films with Ce, Y or Zr: 2.1 times as large on 5 values (mark 20%); the changes are 46% off; 2 of 2 go the right way. This missed our marks. A remanent value counts only the part of a film that is polar and switches."], "members": [{"member": "Hf0.5Zr0.5O2", "r²SCAN+rVV10": 46.7, "r²SCAN": 45.1, "PBEsol": 47.2, "LDA": 48.7}, {"member": "HfO2", "r²SCAN+rVV10": 47.5, "r²SCAN": 45.7, "PBEsol": 47.7, "LDA": 49.7}, {"member": "ZrO2", "r²SCAN+rVV10": 45.4, "r²SCAN": 43.8, "PBEsol": 46.1, "LDA": 45.5}], "agreement": {"margin": 0.3, "all methods": {"on_each_member's_sign": {"agree": 3, "disagree": 0}, "on_each_pair's_order": {"agree": 3, "disagree": 0}}, "r²SCAN against r²SCAN+rVV10": {"on_each_member's_sign": {"agree": 3, "disagree": 0}, "on_each_pair's_order": {"agree": 3, "disagree": 0}, "mean_difference": -1.67, "mean_absolute_difference_as_percent_of_the_mean_size": 3.6, "mean_absolute_difference_in_changes_between_members_as_percent_of_their_mean_size": 9.5}, "PBEsol against r²SCAN+rVV10": {"on_each_member's_sign": {"agree": 3, "disagree": 0}, "on_each_pair's_order": {"agree": 3, "disagree": 0}, "mean_difference": 0.467, "mean_absolute_difference_as_percent_of_the_mean_size": 1.0, "mean_absolute_difference_in_changes_between_members_as_percent_of_their_mean_size": 23.8}, "LDA against r²SCAN+rVV10": {"on_each_member's_sign": {"agree": 3, "disagree": 0}, "on_each_pair's_order": {"agree": 3, "disagree": 0}, "mean_difference": 1.43, "mean_absolute_difference_as_percent_of_the_mean_size": 3.1, "mean_absolute_difference_in_changes_between_members_as_percent_of_their_mean_size": 100.0}}}, {"quantity": "the polarisation that reverses across the cation planes, in μC/cm²", "methods_and_checks": ["DFT, from structures that the learned potential PET-MAD proposed. Each semilocal functional has its own relaxations, and any other method is a single point on those of r²SCAN+rVV10. The nearest checks against measurements follow, for r²SCAN+rVV10. The polarisation by the tetragonal route, against spontaneous ones inferred from Y-doped HfO2 films: 12% off on 3 values (mark 20%). This met our marks. That polarisation, against √3 times the remanent one of (111) HfO2 films with Ce, Y or Zr: 2.1 times as large on 5 values (mark 20%); the changes are 46% off; 2 of 2 go the right way. This missed our marks. A remanent value counts only the part of a film that is polar and switches."], "members": [{"member": "Hf0.5Zr0.5O2", "r²SCAN+rVV10": 67.8, "r²SCAN": 69.1, "PBEsol": 68.0, "LDA": 68.1}, {"member": "HfO2", "r²SCAN+rVV10": 68.6, "r²SCAN": 69.7, "PBEsol": 68.6, "LDA": 68.5}, {"member": "ZrO2", "r²SCAN+rVV10": 68.1, "r²SCAN": 69.4, "PBEsol": 68.3, "LDA": 68.6}], "agreement": {"margin": 0.3, "all methods": {"on_each_member's_sign": {"agree": 3, "disagree": 0}, "on_each_pair's_order": {"agree": 1, "disagree": 0, "too_close_to_tell": 2}}, "r²SCAN against r²SCAN+rVV10": {"on_each_member's_sign": {"agree": 3, "disagree": 0}, "on_each_pair's_order": {"agree": 1, "disagree": 0, "too_close_to_tell": 2}, "mean_difference": 1.23, "mean_absolute_difference_as_percent_of_the_mean_size": 1.8, "mean_absolute_difference_in_changes_between_members_as_percent_of_their_mean_size": 25.0}, "PBEsol against r²SCAN+rVV10": {"on_each_member's_sign": {"agree": 3, "disagree": 0}, "on_each_pair's_order": {"agree": 1, "disagree": 0, "too_close_to_tell": 2}, "mean_difference": 0.133, "mean_absolute_difference_as_percent_of_the_mean_size": 0.2, "mean_absolute_difference_in_changes_between_members_as_percent_of_their_mean_size": 25.0}, "LDA against r²SCAN+rVV10": {"on_each_member's_sign": {"agree": 3, "disagree": 0}, "on_each_pair's_order": {"agree": 1, "disagree": 0, "too_close_to_tell": 2}, "mean_difference": 0.233, "mean_absolute_difference_as_percent_of_the_mean_size": 0.4, "mean_absolute_difference_in_changes_between_members_as_percent_of_their_mean_size": 75.0}}}]}